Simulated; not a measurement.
{"property": "the formation energy and dipole of a step, from a vicinal face", "crystal": "bcc W", "terrace": "(211)", "step": "the step along [-111]", "vicinal_face": "(734)", "PBEsol_sizes_ang": {"terraces' width": 15.62, "step's period": 2.73, "step's height": 1.29}, "series": ["The step along [-111] on W(211), by the terraces' width", "The step along [-111] between (211) terraces, on the (734) faces of bcc crystals, by the crystal"], "method": "Plane-wave PAW DFT in VASP 6.6.1, in r²SCAN+rVV10, PBEsol, RPBE and LDA, with the dataset W_sv (made for PBE), a cutoff of 400 eV and 0.3 eV of first-order Methfessel–Paxton smearing, from which the energies are extrapolated to none. In rVV10, b is 11.95. PBEsol relaxed the atoms, keeping their symmetry, until no force passed 0.009 eV/Å, with rough real-space projectors and 18 k-points in the whole zone. Each method's energy is a single point on that structure, stretched to the method's own bulk lattice, on 88 k-points in PBEsol and as dense a mesh in the others. Each slab's energy includes a small correction for the truncation of its Ewald sum. The runs have no spin. There is no spin–orbit, zero-point or thermal term. No reconstruction was tried, though some real faces and edges have one.", "definitions": "A vicinal face is a regular staircase of terraces and steps, each one layer high. The step's energy is the face's energy less that of its terraces, for each period or length of step, so it includes the steps' interaction at this spacing. The terraces' part is read from a straight line through the energies of relaxed flat slabs of 6 to 20 layers, whose single points have 910 k-points, at as many W atoms for the area projected on the terrace. That fit, and the mean that gives the terrace's work function, weight the thicker slabs more. The dipole is the fall in the work function from the flat terrace's, times the face's area for each period of step and the vacuum's permittivity, and is positive with its positive end outward. Each slab was cut from the bulk crystal with a centre of inversion, so that its two faces are alike, and no atom is held. Lengths are in Å, and atoms are listed from the outermost in. Neighbours are those within 3.28 Å as cut. An atom's move and the mean change in its distances to them are from the slab as cut. Its d centre is the mean energy of its filled d states, relative to the Fermi level.", "known_errors": "This method missed our check against 13 measured step energies, some of which are free energies at high temperature. r²SCAN+rVV10's median error was 17% (PBEsol 11%, LDA 14%, RPBE 41%), within our mark of 20%, but only 61% of clearly different pairs came in the right order, where we asked for 80%. Its eight values on Cu, Ag, Pt and Pb were all within 20%, and two on TiN(100) within 31%. On Nb(110) it was five times the measured value, whose surface probably held oxygen. Its dipoles were 28% under the measured one on Cu(111), and 76% under on Pt(111). In PBEsol tests, steps' energies on Cu(111), Cu(100), Ru(0001), Mo(110) and Ir(111) stayed within ±1.5% in slabs 16 to 24 Å thick. Al's were up to 17% higher at 18 Å than at 24 Å with a denser k-mesh and wider smearing, and their dipoles were up to 3.5 times as large, or of the other sign. From 24 to 36 Å, four of Al's then stayed within ±3%, though their dipoles still moved by 10 to 28%. One on Ir(110) varied by ±9% from 18 to 30 Å, one on Pb(100) by ±10% from 18 to 24 Å, and one on Pb(111) by ±13% from 18 to 36 Å. On wide terraces of Cu and Ag, a k-mesh 1.7 times as dense each way moved them by 1 to 3%. Relaxing in each method moved those on Cu, Ru, Mo and TiN(100) by at most 0.5%. None of 13 steps found a lower structure when shaken in a cell twice as long.", "step_energy_meV_per_period": {"r²SCAN+rVV10": 214, "PBEsol": 187, "RPBE": 175, "LDA": 192}, "step_energy_meV_per_ang": {"r²SCAN+rVV10": 77.9, "PBEsol": 68.4, "RPBE": 63.1, "LDA": 70.4}, "agreement": "The methods agree on its sign, and their range is 20% of their mean.", "changes_in_PBEsol's_energy_per_period_in_numerical_checks": {"a slab about 13 Å thick in place of 18": "+46 meV (24%)", "a k-mesh about 1.25 times as coarse each way": "+14 meV (7%)", "the two flat slabs of the nearest thicknesses in place of the line through all": "-8 meV (4%)"}, "trial_with_spin": "In r²SCAN+rVV10, on the relaxation's k-mesh and begun with 1 μB on each transition-metal atom, the thinner slab kept no moment over 0.05 μB.", "vicinal_face's_surface_energy_J_per_m2": {"r²SCAN+rVV10": 4.159, "PBEsol": 3.867, "RPBE": 3.343, "LDA": 3.924}, "vicinal_face's_work_function_eV": {"r²SCAN+rVV10": 4.47, "PBEsol": 4.44, "RPBE": 4.21, "LDA": 4.63}, "step_dipole_debye_per_period": {"r²SCAN+rVV10": -0.023, "PBEsol": -0.027, "RPBE": -0.03, "LDA": -0.027}, "change_in_PBEsol's_dipole_on_the_thinner_slab": "-0.023 debye (83%)", "in_PBEsol": {"missing_neighbours_per_period_beyond_the_terraces'": 0.0, "estimate_from_the_terrace's_energy_and_square_roots_of_neighbour_counts_meV_per_period": -39, "fall_in_the_step's_energy_by_relaxation_meV_per_period": -85, "slab": {"face": "(734)", "atoms": {"W": 49}, "thickness_in_the_terrace's_layers": 14.0, "cell_ang": [[2.734, 0.0, 0.0], [0.911, 15.677, 0.0], [0.0, 0.0, 29.6]], "upper_face's_atoms_that_lack_neighbours": ["W at 2.65 12.73 23.41; 8 neighbours; moved by -0.08 +0.02 -0.20; bonds -2.6%; d centre -2.25 eV", "W at 2.66 8.28 23.07; 8 neighbours; moved by -0.08 +0.01 -0.17; bonds -2.6%; d centre -2.25 eV", "W at 2.67 3.84 22.71; 8 neighbours; moved by -0.06 +0.02 -0.16; bonds -2.7%; d centre -2.24 eV", "W at 0.87 15.04 22.41; 10 neighbours; moved by -0.05 +0.00 -0.09; bonds -1.7%; d centre -2.50 eV", "W at 0.89 10.59 22.15; 12 neighbours; moved by -0.03 +0.00 +0.01; bonds -0.8%; d centre -2.73 eV", "W at 0.90 6.14 21.79; 12 neighbours; moved by -0.01 +0.00 +0.02; bonds -0.9%; d centre -2.73 eV", "W at 0.95 1.69 21.46; 12 neighbours; moved by +0.04 -0.01 +0.05; bonds -0.5%; d centre -2.66 eV"]}}, "terrace's_surface_energy_J_per_m2": {"r²SCAN+rVV10": 4.093, "PBEsol": 3.81, "RPBE": 3.29, "LDA": 3.864}, "terrace's_work_function_eV": {"r²SCAN+rVV10": 4.45, "PBEsol": 4.42, "RPBE": 4.19, "LDA": 4.61}, "bulk_lattices_ang": {"r²SCAN+rVV10": {"a": 3.168}, "PBEsol": {"a": 3.156}, "RPBE": {"a": 3.198}, "LDA": {"a": 3.142}}, "doubts": ["Some of these results are doubtful; see the notes after them."], "notes_on_the_results": {"doubts": ["A numerical check moves PBEsol's 187 meV by 46 meV, so the values may be off by about as much.", "The thinner slab moves PBEsol's dipole of -0.027 debye by 0.023, so the dipoles are only rough."]}, "run_times": ["r²SCAN+rVV10 fit of a bulk lattice, in VASP (1 atoms): 93 s on 16 vCPUs (AMD EPYC).", "PBEsol fit of a bulk lattice, in VASP (1 atoms): 35 s on 16 vCPUs (AMD EPYC).", "RPBE fit of a bulk lattice, in VASP (1 atoms): 32 s on 16 vCPUs (AMD EPYC).", "LDA fit of a bulk lattice, in VASP (1 atoms): 31 s on 16 vCPUs (AMD EPYC).", "PBEsol relaxation of a slab, in VASP, 2 runs (35 to 49 atoms): 954 to 1,892 s each on 32 vCPUs (AMD EPYC).", "r²SCAN+rVV10 single point of a slab, in VASP, 2 runs (35 to 49 atoms): 860 to 5,357 s each on 32 vCPUs (AMD EPYC, Intel Xeon).", "PBEsol relaxation of a slab, in VASP, 15 runs (6 to 20 atoms): 244 to 3,998 s each on 16 vCPUs (AMD EPYC, Intel Xeon).", "r²SCAN+rVV10 single point of a slab, in VASP, 15 runs (6 to 20 atoms): 599 to 5,582 s each on 16 vCPUs (AMD EPYC).", "PBEsol single point of a slab, in VASP, 3 runs (35 to 49 atoms): 1,371 to 3,546 s each on 32 vCPUs (AMD EPYC).", "PBEsol single point of a slab, in VASP, 15 runs (6 to 20 atoms): 238 to 2,689 s each on 16 vCPUs (AMD EPYC).", "RPBE single point of a slab, in VASP (49 atoms): 4,145 s on 32 vCPUs (AMD EPYC).", "RPBE single point of a slab, in VASP, 15 runs (6 to 20 atoms): 147 to 3,346 s each on 16 vCPUs (AMD EPYC, Intel Xeon).", "LDA single point of a slab, in VASP (49 atoms): 3,562 s on 32 vCPUs (AMD EPYC).", "LDA single point of a slab, in VASP, 19 runs (6 to 20 atoms): 195 to 3,162 s each on 16 vCPUs (AMD EPYC, Intel Xeon)."]}